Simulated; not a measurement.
{"material": "amorphous Si₇₀Al₃₀ oxide", "nominal_atomic_percent": {"Al": 10.53, "O": 64.91, "Si": 24.56}, "how_its_cells_were_made": "The learned potential PET-MAD-S 1.6 cooled 6 melts of about 98 atoms (starting temperature 4300 to 4500 K) at 95 to 99 K/ps, with its pressure corrected to DFT's, to 45% of their starting temperature, and then to 300 K in a few ps. VASP, in r²SCAN+rVV10 without spin, then relaxed each glass's atoms and volume at 0 K. Springs kept the hot anions from pairing. So fast a quench leaves more disorder than a real glass has, and the composition may really crystallise or unmix.", "cell": "Number 3 of 6. One cell's values scatter about the glass's.", "atoms_in_the_cell": {"Al": 10, "O": 63, "Si": 24}, "structure": {"method": "A learned potential's quench, last relaxed in r²SCAN+rVV10 by our DFT code.", "cubic_cell_side_angstrom": 11.139, "positions_angstrom": {"Al": [[1.8, 6.85, 5.34], [9.68, 9.74, 7.11], [1.58, 5.29, 9.6], [3.46, 3.09, 8.12], [8.06, 4.13, 1.15], [6.98, 7.45, 0.65], [10.41, 2.99, 0.88], [3.85, 0.9, 9.85], [5.75, 5.3, 0.09], [8.04, 1.7, 2.57]], "O": [[2.06, 7.57, 7.2], [4.33, 1.06, 8.13], [9.04, 2.54, 6.84], [8.59, 10.89, 10.67], [6.48, 8.77, 1.9], [7.34, 1.66, 9.29], [2.41, 0.55, 2.18], [7.16, 5.77, 1.12], [0.33, 2.38, 2.61], [3.89, 9.49, 1.87], [0.71, 0.04, 9.83], [3.17, 5.88, 4.95], [1.4, 9.7, 0.89], [9.02, 6.72, 4.18], [7.23, 3.84, 5.33], [5.32, 3.51, 8.77], [3.14, 10.08, 7.17], [6.2, 10.36, 9.42], [7.17, 3.33, 2.71], [10.18, 0.15, 6.58], [4.46, 8.06, 6.24], [10.93, 8.84, 7.85], [8.02, 8.28, 10.74], [5.17, 7.27, 0.6], [6.78, 7.16, 5.4], [0.09, 2.3, 5.4], [2.48, 1.98, 9.36], [3.33, 10.82, 10.87], [2.21, 8.54, 4.98], [0.22, 2.49, 10.68], [0.21, 1.99, 8.06], [3.97, 0.66, 5.45], [5.2, 2.56, 4.28], [8.95, 9.53, 1.71], [3.57, 3.05, 6.4], [2.5, 3.02, 1.39], [5.4, 5.75, 7.14], [9.73, 4.56, 0.97], [4.54, 7.4, 3.22], [3.06, 5.37, 2.43], [9.35, 5.11, 6.23], [2.66, 4.53, 8.58], [8.82, 2.24, 1.12], [5.77, 10.44, 6.81], [10.49, 9.09, 10.68], [7.54, 4.4, 7.92], [7.17, 0.19, 2.58], [1.69, 8.69, 9.57], [5.11, 1.71, 10.68], [6.84, 3.71, 10.95], [8.87, 8.54, 6.22], [8.14, 10.34, 8.11], [9.21, 1.74, 3.84], [5.43, 5.07, 3.72], [6.1, 5.91, 9.64], [0.49, 6.42, 8.92], [1.74, 5.21, 0.14], [2.59, 2.42, 4.01], [7.82, 9.15, 4.03], [6.47, 8.1, 7.85], [10.15, 4.25, 3.91], [0.28, 6.24, 5.12], [4.3, 4.49, 0.31]], "Si": [[8.17, 7.88, 4.96], [3.81, 2.24, 5.06], [2.0, 2.06, 2.56], [4.86, 8.23, 1.9], [6.18, 2.61, 9.97], [4.31, 0.04, 6.88], [2.9, 4.56, 1.05], [0.85, 1.62, 9.5], [10.01, 5.59, 4.83], [0.84, 9.71, 10.51], [6.1, 4.98, 8.37], [2.79, 10.46, 1.19], [7.62, 9.81, 2.61], [0.9, 7.86, 8.4], [6.58, 9.67, 7.97], [10.49, 2.67, 4.0], [6.27, 3.74, 4.04], [10.44, 1.7, 6.72], [9.05, 9.41, 0.1], [5.76, 7.24, 6.63], [4.03, 5.89, 3.62], [8.29, 3.94, 6.56], [2.99, 8.7, 6.36], [7.6, 0.09, 9.49]]}}, "density": {"method": "The volume that VASP's r²SCAN+rVV10 gave after the learned potential's quench.", "known_error": "It was 4% from the measured density (root mean square) in 45 oxide glasses and dense films.", "g_per_cm3": 2.35}, "thermal_conductivity": {"method": "Calculated by the harmonic theory of Allen and Feldman, in r²SCAN+rVV10 without spin, by our plane-wave PAW DFT code. That relaxed the cell's atoms again at its volume, to 0.003 eV/Å, and found its force constants by perturbation theory, at 500 eV and Γ. They were interpolated to 4×4×4 wavevectors, with the long-ranged forces of the Born charges. A mode's diffusivity sums its couplings to the others by the heat flux, and we gave that sum's delta function a Gaussian's standard deviation of 1.5 meV, which is four spacings of the lower half of the modes. The modes have Bose–Einstein statistics, and the structure is frozen at every temperature. Anharmonicity, the long free paths of sound waves, any electrons' heat and a film's interfaces are left out.", "known_error": "It usually reads low, and it failed its check on films. For about 55 bulk oxide glasses at room temperature, it gave a median 0.8 of the measured value, and 0.65 to 1.1 for eight in ten. About a quarter of those were measured as diffusivities, which we multiplied by our own heat capacities. For 19 oxide and nitride films the median was 0.8 too, but that range was 0.5 to 1.6, and it predicted the changes between one laboratory's films no better than assuming none. In–Zn and In–Ga–Zn oxides read 0.45 to 0.75, and no oxide of Hf or Zr could be checked. Other temperatures are nearly unchecked, and the cold values can be much lower still, as Si₃N₄'s was at 100 K.", "at_300_k_w_per_m_k": 1.0, "along_x_y_and_z_at_300_k_w_per_m_k": [1.07, 1.03, 0.893], "by_temperature_w_per_m_k": {"100 K": 0.492, "150 K": 0.692, "200 K": 0.83, "250 K": 0.927, "300 K": 1.0, "400 K": 1.1, "500 K": 1.16, "600 K": 1.2}}, "dielectric_response": {"method": "Perturbation theory in r²SCAN+rVV10 by our DFT code, on a shifted 2×2×2 mesh, with the ions' part from the harmonic modes at Γ. One soft mode can dominate that part in a cell.", "known_error": "These weren't themselves checked against measurements. In 356 oxide cells both constants were a median 2% above those of a method in VASP, whose static constant erred by about 25% against measured oxides. That one was 1.6 to 1.8 times too high for five of nine films with much La or Zr, and only 0.4 to 0.6 of the four highest measured constants, those of Nb₂O₅, SrTa₂O₆, LaLuO₃ and a bismuth borate.", "electronic_dielectric_constant": 2.26, "static_dielectric_constant": 4.67, "mean_born_charges_e": {"Al": 2.63, "O": -1.63, "Si": 3.19}}, "run_times": ["r²SCAN+rVV10 relaxation, perturbation theory with a field and Allen–Feldman sums in our DFT code (97 atoms): 360 s on 16 vCPUs (AMD EPYC)."]}